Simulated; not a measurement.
{"material": "amorphous Y₂O₃", "defect": "Pd in place of Y", "method": "These results are calculated by density functional theory, in the hybrid HSE06 unless a key names another functional. The film is modelled by 6 periodic cells, with no surface, which were chosen from 12 for a low energy and a wide gap. First the learned potential PET-MAD-S 1.6 quenched them from the melt at about 600 K/ps, with springs to keep hot anions from pairing. r²SCAN then aged each by keeping whichever of over 100 local disturbances lowered it, and r²SCAN+rVV10 relaxed it to zero stress. Plain r²SCAN then relaxed its atoms once more. Each site is a random Y atom of a cell. The film only relaxes about the defect, and isn't melted or annealed with it, so an impurity that was there during growth may be bonded otherwise. Our plane-wave PAW DFT code relaxed each charge at fixed volume and spin, first in r²SCAN (500 eV) from distorted starts and from the neighbouring charges' structures, and then in HSE06 (450 eV) from the best of those, at the k-point (¼, ¼, ¼), with Γ too for the band edges. Spin–orbit coupling and zero-point motion are left out. Charged cells have Kumagai and Oba's correction, and vertical levels that of Gake et al., both in our own code, with the film's dielectric constants from perturbation theory in r²SCAN, at Γ in one to three of its cells.", "known_error": "In our tests, mostly on vacancies, H and main-group guests in oxides and nitrides, a site's thermodynamic level in HSE06 moved by 0.05 eV in VASP at the same structures (root mean square), by 0.2 in a cell four times as large, and by 0.2 with 60% more starts, which moved a mean of six sites by 0.1. Most hardly moved, and a few by 1 eV or more. Those starts moved HSE06's vertical levels by 0.4 eV, and formation energies in both HSE06 and r²SCAN by 0.2, apart from two sites in Si₃N₄. Where we compared them, HSE06's gaps of such cells lay from about 1.5 eV under measured ones (SiO₂ and AlN) to about 1 over (Nb₂O₅), so whether a level near an edge is in a real film's gap isn't settled.", "check_against_measurements": "In HSE06, eleven vertical levels in amorphous oxides were 0.9 eV from measured absorption, photoemission and detrapping energies (root mean square), which misses our bar of 0.6, though an absorption also has the attraction that these leave out. The error in a change was 1.2 eV, against 2.1 for predicting none. HSE06's thermodynamic levels in two silicate glasses failed against redox potentials in melts: under 80% of pairs were in order, and changes were worse than predicting none. A melt compensates each charge and these cells don't, and the errors follow the defect's charge, by about 1 eV for each unit.", "definitions": "A level is the Fermi level at which two relaxed charges are equal in energy, whatever barrier lies between them. A vertical level keeps the atoms of its first charge, and has no attraction between electron and hole. Each method's edges are its own highest filled and lowest empty levels of the same cell with nothing added. They can be tail states, and they and the film's own traps can lie on the miscoordinated atoms that a fast quench leaves. U is the level at which a charge gains an electron less that at which it loses one. It is given only at sites where every carrier is on or beside the defect, and the spin on the Pd changes in both steps with no bond between anions made or broken, so its mean needn't be the difference of the mean levels. A carrier counts as spread if under about half of it lies in a sphere of 15 atoms' volume. So small a cell can't hold a shallow, hydrogen-like state. A state with no unpaired electron is spin-restricted. Each method has its own state of each charge, which is the lowest that it found, except that one with a spread carrier has to be 0.7 eV lower to count, and one with a carrier trapped elsewhere 0.5 eV. Charges that weren't tried can be lower, as the film itself can trap further carriers. A bond is any contact within 0.45 Å of the covalent radii's sum that no third atom bridges at over 80°. Formation energies have the Fermi level at the method's own valence edge, and exchange atoms with fcc Pd and hcp Y. They leave out what the glass itself gained, where undoing the defect shows a gain. If the Pd held all the change, its formal valence would be the charge plus 3. An atom's spin or share is that in its Voronoi cell.", "charges_tried": ["+1", "0", "−1", "−2", "−3"], "site": "3 of 6", "place_angstrom": [0.55, 7.94, 10.06], "bonds_of_the_Y_that_was_there_in_r2scan": "O at 2.19, O at 2.19, O at 2.21, O at 2.28, O at 2.30, O at 2.41 Å", "the_host_cells_atoms_by_number_of_bonds_in_r2scan": {"O": {"3": 8, "4": 50, "5": 5}, "Y": {"5": 8, "6": 29, "7": 5}}, "structure_before_relaxing_made_from_the_r2scan_host": {"lattice_angstrom": [[11.461, 0.265, 0.094], [0.265, 11.883, 0.125], [0.094, 0.125, 11.383]], "positions_angstrom": {"O1": [6.71, 1.31, 3.44], "O2": [4.58, 6.41, 10.09], "O3": [4.72, 5.18, 1.33], "O4": [3.62, 2.58, 8.12], "O5": [1.41, 2.02, 0.9], "O6": [9.84, 6.15, 3.15], "O7": [6.94, 0.76, 10.71], "O8": [3.59, 11.79, 5.67], "O9": [6.37, 10.37, 5.08], "O10": [2.15, 11.18, 8.25], "O11": [0.48, 10.54, 5.51], "O12": [2.15, 4.86, 11.24], "O13": [4.15, 1.92, 2.2], "O14": [1.6, 4.61, 2.91], "O15": [4.21, 11.12, 2.87], "O16": [2.88, 2.6, 5.21], "O17": [5.67, 2.54, 5.7], "O18": [8.7, 9.06, 3.64], "O19": [7.42, 6.36, 9.62], "O20": [11.04, 9.71, 8.73], "O21": [11.28, 8.02, 6.42], "O22": [7.31, 3.06, 0.83], "O23": [10.63, 5.05, 0.71], "O24": [3.86, 7.91, 2.62], "O25": [1.41, 9.98, 10.68], "O26": [9.98, 2.4, 0.68], "O27": [8.78, 3.75, 6.61], "O28": [8.49, 0.6, 5.7], "O29": [8.32, 6.71, 6.5], "O30": [1.1, 4.23, 8.65], "O31": [-0.27, 1.74, 9.38], "O32": [0.36, 8.18, 3.08], "O33": [2.91, 9.12, 5.62], "O34": [4.68, 5.31, 4.42], "O35": [1.42, 7.47, 0.61], "O36": [7.16, 11.08, 1.8], "O37": [1.02, 0.93, 3.74], "O38": [6.87, 3.22, 9.31], "O39": [7.2, 8.75, 0.53], "O40": [5.21, 5.1, 7.82], "O41": [10.17, 2.69, 3.69], "O42": [10.24, 11.42, 3.48], "O43": [10.7, 6.84, 9.01], "O44": [4.76, 9.11, 8.6], "O45": [5.89, 11.78, 7.91], "O46": [9.0, 0.25, 9.08], "O47": [8.81, 9.64, 6.3], "O48": [10.35, 11.24, 0.39], "O49": [10.15, 7.96, 0.41], "O50": [6.57, 7.58, 3.22], "O51": [7.8, 4.4, 3.88], "O52": [0.31, 1.78, 6.39], "O53": [4.58, 9.03, 11.45], "O54": [4.51, 3.21, 10.85], "O55": [9.44, 4.22, 9.52], "O56": [1.48, 11.01, 1.97], "O57": [2.05, 7.65, 8.48], "O58": [11.37, 4.82, 5.98], "O59": [4.24, 12.1, 10.81], "O60": [2.87, 5.96, 6.44], "O61": [7.75, 5.72, 1.06], "O62": [5.25, 7.91, 6.1], "O63": [7.92, 9.5, 9.15], "Y64": [11.04, 1.03, 2.0], "Y65": [9.46, 8.31, 7.87], "Y66": [5.46, 9.4, 2.04], "Y67": [8.03, 11.24, 3.84], "Y68": [7.23, 8.31, 5.23], "Y69": [8.01, 11.31, 7.62], "Y70": [7.66, 2.53, 5.04], "Y71": [4.81, 10.2, 6.58], "Y72": [10.77, 3.45, 7.81], "Y73": [10.59, 9.27, 4.7], "Y74": [9.08, 3.98, 2.0], "Y75": [9.42, 5.37, 5.15], "Y76": [1.3, 9.39, 7.14], "Y77": [3.5, 6.97, 0.63], "Y78": [10.61, 0.78, 5.13], "Y79": [6.14, 5.49, 2.93], "Y80": [7.42, 4.87, 7.98], "Y81": [0.34, 3.37, 10.84], "Y82": [11.73, 9.68, 1.36], "Y83": [3.05, 3.69, 1.46], "Y84": [4.22, 4.07, 6.13], "Y85": [2.85, 0.4, 1.17], "Y86": [11.43, 11.69, 9.73], "Y87": [4.18, 7.09, 7.9], "Y88": [8.35, 10.78, 11.15], "Y89": [3.31, 4.37, 9.44], "Y90": [0.86, 6.01, 7.26], "Y91": [8.53, 7.68, 1.98], "Y92": [6.23, 4.71, 11.03], "Y93": [2.33, 1.22, 7.0], "Y94": [0.31, 6.13, 2.0], "Y95": [6.3, 8.26, 10.08], "Y96": [3.45, 10.3, 9.93], "Y97": [6.14, 1.29, 1.32], "Y98": [5.28, 1.55, 9.31], "Y99": [0.92, 3.1, 4.39], "Y100": [3.65, 7.23, 4.65], "Y101": [4.55, 1.22, 4.29], "Y102": [9.39, 6.13, 10.63], "Y103": [8.68, 2.21, 10.31], "Y104": [2.3, 10.75, 4.1], "Pd105": [0.55, 7.94, 10.06]}}, "gap_in_hse06_ev": 5.29, "gap_in_r2scan_ev": 4.3, "levels": [{"charges": "+1/0", "above_valence_edge_in_hse06_ev": 1.45, "below_conduction_edge_in_hse06_ev": 3.84, "above_valence_edge_in_r2scan_ev": 0.21}, {"charges": "0/−1", "above_valence_edge_in_hse06_ev": 1.07, "below_conduction_edge_in_hse06_ev": 4.22, "above_valence_edge_in_r2scan_ev": 0.57}, {"charges": "−1/−2", "above_valence_edge_in_hse06_ev": 3.54, "below_conduction_edge_in_hse06_ev": 1.75, "above_valence_edge_in_r2scan_ev": 2.82}, {"charges": "−2/−3", "above_valence_edge_in_hse06_ev": 3.8, "below_conduction_edge_in_hse06_ev": 1.49, "above_valence_edge_in_r2scan_ev": 2.97}, {"charges": "+1/−1", "above_valence_edge_in_hse06_ev": 1.26, "below_conduction_edge_in_hse06_ev": 4.03, "above_valence_edge_in_r2scan_ev": 0.39}], "vertical_levels": [{"from_charge": "+1", "to_charge": "0", "above_valence_edge_in_hse06_ev": 4.61, "below_conduction_edge_in_hse06_ev": 0.69}, {"from_charge": "0", "to_charge": "−1", "above_valence_edge_in_hse06_ev": 2.12, "below_conduction_edge_in_hse06_ev": 3.17}, {"from_charge": "−1", "to_charge": "0", "above_valence_edge_in_hse06_ev": 0.18, "below_conduction_edge_in_hse06_ev": 5.11}, {"from_charge": "−1", "to_charge": "−2", "above_valence_edge_in_hse06_ev": 5.07, "below_conduction_edge_in_hse06_ev": 0.22}, {"from_charge": "−2", "to_charge": "−1", "above_valence_edge_in_hse06_ev": 2.04, "below_conduction_edge_in_hse06_ev": 3.25}, {"from_charge": "−2", "to_charge": "−3", "above_valence_edge_in_hse06_ev": 5.95, "below_conduction_edge_in_hse06_ev": -0.66, "notes_on_hse06": ["Here it lies within the conduction band."]}, {"from_charge": "−3", "to_charge": "−2", "above_valence_edge_in_hse06_ev": 1.98, "below_conduction_edge_in_hse06_ev": 3.31}], "u_by_charge_in_hse06_ev": {"−1": 2.47, "−2": 0.26}, "gained_by_the_glass_itself_in_hse06_ev": 1.09, "gained_by_the_glass_itself_in_r2scan_ev": 1.44, "states_in_hse06": [{"charge": "+1", "unpaired_electrons": 0, "carriers": "on or beside the defect", "lowest_of_the_charges_tried_at_fermi_levels": "below 1.26 eV", "formation_energy_in_r2scan_ev": 8.6, "correction_included_in_hse06_ev": -0.02, "bonds_of_the_added_Pd": "O at 2.02, O at 2.02, O at 2.04, O at 2.10 Å", "new_bonds_between_anions": ["O25–O35 at 1.46 Å"], "other_minima": [{"uncorrected_energy_over_this_in_hse06_ev": 0.33, "unpaired_electrons": 2, "carriers": "some trapped elsewhere in the film"}, {"uncorrected_energy_over_this_in_hse06_ev": 0.42, "unpaired_electrons": 0}], "unpaired_electrons_tried_in_either_method": [0, 2, 4], "starts": {"HSE06": 3, "r²SCAN": 23}, "largest_force_ev_per_angstrom": 0.016, "relaxed_positions_of_atoms_that_moved_over_0.15_angstrom": {"O1": [6.52, 0.93, 3.46], "O2": [4.7, 6.5, 10.07], "O3": [4.88, 5.29, 1.38], "O4": [3.54, 2.75, 8.22], "O5": [1.53, 2.4, 0.86], "O6": [10.07, 6.58, 3.45], "O7": [7.12, 0.51, 10.41], "O8": [3.5, 11.65, 5.77], "O9": [6.17, 9.92, 4.72], "O10": [2.11, 11.08, 8.4], "O11": [0.5, 10.14, 5.18], "O12": [2.26, 5.64, 11.81], "O14": [1.94, 4.83, 3.28], "O15": [4.04, 11.14, 2.86], "O16": [2.84, 2.53, 5.5], "O17": [5.62, 2.6, 5.51], "O18": [9.72, 9.48, 2.63], "O19": [7.48, 6.15, 9.57], "O20": [10.83, 10.42, 7.84], "O21": [11.4, 7.92, 6.43], "O22": [7.17, 2.82, 0.76], "O24": [4.07, 7.74, 2.66], "O25": [1.93, 10.05, 11.03], "O26": [9.98, 2.15, 0.65], "O27": [8.62, 3.51, 6.52], "O28": [7.96, 0.25, 6.05], "O29": [8.45, 6.45, 6.41], "O30": [1.18, 4.51, 9.11], "O31": [0.5, 1.67, 9.1], "O32": [1.08, 7.82, 2.97], "O33": [3.24, 8.64, 5.91], "O34": [4.82, 5.71, 4.69], "O35": [1.86, 8.48, -0.14], "O36": [7.13, 10.77, 1.78], "O37": [1.51, 1.17, 3.49], "O39": [7.94, 8.2, -0.07], "O41": [10.53, 3.37, 3.47], "O42": [9.79, 12.41, 3.99], "O43": [10.59, 7.18, 9.0], "O44": [4.47, 9.13, 8.61], "O45": [5.43, 11.82, 8.28], "O46": [9.36, 1.07, 8.57], "O47": [8.97, 9.33, 5.52], "O48": [10.34, 10.84, -0.16], "O49": [10.77, 7.64, 0.49], "O50": [6.98, 7.66, 3.17], "O51": [7.79, 4.24, 3.76], "O52": [0.16, 1.34, 6.26], "O53": [5.07, 9.14, 11.43], "O54": [4.37, 3.52, 10.87], "O55": [9.68, 4.04, 9.57], "O56": [1.08, 11.15, 2.08], "O57": [1.89, 7.56, 8.49], "O58": [11.29, 4.53, 6.24], "O59": [4.48, 12.37, 11.22], "O60": [2.64, 5.78, 6.42], "O61": [7.84, 5.59, 1.08], "O62": [6.07, 8.05, 7.11], "O63": [7.98, 9.77, 8.94], "Y64": [10.99, 1.33, 2.46], "Y65": [9.58, 8.61, 7.62], "Y66": [5.39, 9.44, 2.48], "Y67": [8.08, 10.96, 3.89], "Y68": [7.2, 8.0, 5.36], "Y69": [7.69, 11.79, 8.26], "Y70": [7.59, 2.22, 4.94], "Y72": [10.48, 2.97, 7.73], "Y73": [10.85, 8.57, 4.41], "Y74": [8.97, 3.84, 1.85], "Y75": [9.49, 5.05, 5.03], "Y76": [1.41, 9.28, 7.13], "Y77": [3.7, 7.15, 0.55], "Y78": [10.21, -0.03, 5.93], "Y79": [6.16, 5.63, 3.04], "Y80": [7.31, 4.89, 7.81], "Y81": [0.25, 3.26, 10.71], "Y82": [11.58, 9.68, 1.26], "Y83": [3.16, 3.86, 1.5], "Y85": [2.62, 0.59, 1.32], "Y86": [11.49, 11.77, 9.48], "Y87": [4.07, 7.19, 7.59], "Y88": [8.35, 10.46, 11.27], "Y89": [3.3, 4.68, 9.44], "Y90": [0.7, 5.88, 7.46], "Y91": [8.74, 7.61, 1.89], "Y93": [2.21, 1.2, 7.26], "Y94": [0.45, 5.9, 1.88], "Y95": [6.38, 8.15, 9.71], "Y96": [3.9, 10.55, 10.0], "Y97": [5.99, 1.0, 1.32], "Y98": [5.05, 1.84, 9.49], "Y99": [1.0, 3.1, 4.54], "Y100": [2.93, 6.83, 4.3], "Y101": [4.35, 1.24, 4.31], "Y103": [8.52, 2.24, 10.38], "Y104": [2.19, 10.92, 4.08], "Pd105": [0.6, 7.68, 10.07]}}, {"charge": "0", "unpaired_electrons": 1, "carriers": "on or beside the defect", "formation_energy_in_r2scan_ev": 8.81, "bonds_of_the_added_Pd": "O at 1.90, O at 1.97, O at 2.02, O at 2.06 Å", "atoms_with_most_spin": [{"atom": "Pd105", "spin": 0.55}, {"atom": "O35", "spin": 0.29, "from_the_added_atom_angstrom": 1.9, "bonds": "Pd at 1.90, Y at 2.33, Y at 2.41, Y at 2.53 Å"}, {"atom": "O43", "spin": 0.12, "from_the_added_atom_angstrom": 2.0, "bonds": "Pd at 1.97, Y at 2.23, Y at 2.29, Y at 2.45 Å"}], "unpaired_electrons_tried_in_either_method": [1, 3], "starts": {"HSE06": 1, "r²SCAN": 18}, "largest_force_ev_per_angstrom": 0.007, "relaxed_positions_of_atoms_that_moved_over_0.15_angstrom": {"O1": [6.5, 0.9, 3.44], "O3": [4.86, 5.19, 1.4], "O4": [3.58, 2.71, 8.2], "O5": [1.48, 2.35, 0.83], "O6": [10.09, 6.61, 3.45], "O7": [7.12, 0.51, 10.38], "O8": [3.52, 11.69, 5.77], "O9": [6.16, 9.93, 4.77], "O10": [2.11, 11.05, 8.34], "O11": [0.51, 10.15, 5.22], "O12": [2.22, 5.51, 11.82], "O14": [1.97, 4.77, 3.3], "O15": [3.94, 11.02, 2.77], "O16": [2.84, 2.55, 5.5], "O17": [5.61, 2.65, 5.39], "O18": [9.74, 9.5, 2.63], "O19": [7.45, 6.16, 9.58], "O20": [10.82, 10.45, 7.88], "O22": [7.17, 2.8, 0.77], "O24": [4.18, 7.59, 2.69], "O25": [1.7, 11.16, 11.14], "O26": [9.98, 2.18, 0.63], "O27": [8.59, 3.52, 6.49], "O28": [8.01, 0.27, 6.02], "O29": [8.44, 6.46, 6.44], "O30": [1.21, 4.58, 9.12], "O31": [0.54, 1.78, 9.02], "O32": [1.19, 7.71, 3.1], "O33": [3.23, 8.63, 5.94], "O34": [4.91, 5.79, 4.8], "O35": [1.94, 8.38, -0.23], "O36": [7.11, 10.73, 1.77], "O37": [1.52, 1.2, 3.47], "O39": [8.0, 8.16, -0.08], "O41": [10.52, 3.41, 3.46], "O42": [9.76, 12.46, 3.98], "O43": [10.67, 7.27, 9.1], "O44": [4.42, 9.19, 8.69], "O45": [5.64, 11.94, 8.05], "O46": [9.39, 1.15, 8.57], "O47": [8.97, 9.32, 5.54], "O48": [10.27, 10.82, -0.22], "O49": [10.89, 7.67, 0.52], "O50": [7.03, 7.68, 3.19], "O51": [7.78, 4.27, 3.74], "O52": [0.16, 1.38, 6.22], "O53": [5.02, 9.03, 11.53], "O54": [4.38, 3.43, 10.86], "O55": [9.67, 4.1, 9.55], "O56": [0.92, 11.07, 2.32], "O57": [1.91, 7.56, 8.5], "O58": [11.27, 4.56, 6.23], "O59": [4.49, 12.22, 11.16], "O60": [2.64, 5.78, 6.43], "O62": [6.06, 8.09, 7.2], "O63": [7.97, 9.74, 8.95], "Y64": [10.98, 1.36, 2.47], "Y65": [9.58, 8.64, 7.62], "Y66": [5.37, 9.39, 2.46], "Y67": [8.08, 10.95, 3.9], "Y68": [7.16, 8.01, 5.4], "Y69": [7.8, 11.79, 8.23], "Y70": [7.6, 2.22, 4.89], "Y71": [4.91, 10.22, 6.73], "Y72": [10.47, 2.99, 7.72], "Y73": [10.89, 8.62, 4.38], "Y74": [8.94, 3.86, 1.84], "Y75": [9.47, 5.08, 5.03], "Y77": [3.66, 7.03, 0.59], "Y78": [10.23, 0.0, 5.94], "Y79": [6.12, 5.69, 3.04], "Y80": [7.3, 4.89, 7.83], "Y81": [0.26, 3.33, 10.71], "Y82": [11.68, 9.82, 1.09], "Y85": [2.48, 0.45, 1.16], "Y86": [11.65, 11.87, 9.58], "Y87": [4.07, 7.22, 7.61], "Y88": [8.32, 10.44, 11.24], "Y89": [3.35, 4.61, 9.42], "Y90": [0.71, 5.88, 7.44], "Y91": [8.78, 7.65, 1.93], "Y93": [2.21, 1.22, 7.24], "Y94": [0.47, 5.88, 1.93], "Y95": [6.33, 8.16, 9.73], "Y96": [3.54, 10.32, 10.25], "Y97": [5.95, 0.95, 1.29], "Y98": [5.08, 1.71, 9.46], "Y99": [0.99, 3.1, 4.55], "Y100": [2.94, 6.84, 4.34], "Y101": [4.34, 1.25, 4.28], "Y103": [8.52, 2.25, 10.37], "Y104": [2.18, 10.96, 4.11], "Pd105": [0.72, 7.6, 10.13]}}, {"charge": "−1", "unpaired_electrons": 0, "carriers": "on or beside the defect", "lowest_of_the_charges_tried_at_fermi_levels": "above 1.26 eV and below 3.54 eV", "formation_energy_in_r2scan_ev": 9.38, "correction_included_in_hse06_ev": 0.17, "bonds_of_the_added_Pd": "O at 2.02, O at 2.03, O at 2.07, O at 2.09 Å", "unpaired_electrons_tried_in_either_method": [0, 2], "starts": {"HSE06": 1, "r²SCAN": 23}, "largest_force_ev_per_angstrom": 0.035, "relaxed_positions_of_atoms_that_moved_over_0.15_angstrom": {"O1": [6.49, 0.91, 3.44], "O3": [4.85, 5.18, 1.4], "O4": [3.58, 2.71, 8.21], "O5": [1.47, 2.37, 0.84], "O6": [10.08, 6.62, 3.44], "O7": [7.12, 0.52, 10.38], "O8": [3.51, 11.71, 5.77], "O9": [6.14, 9.95, 4.77], "O11": [0.5, 10.17, 5.21], "O12": [2.21, 5.49, 11.79], "O14": [1.95, 4.79, 3.28], "O15": [3.93, 11.03, 2.76], "O16": [2.83, 2.57, 5.5], "O17": [5.6, 2.67, 5.39], "O18": [9.69, 9.52, 2.66], "O19": [7.44, 6.17, 9.58], "O20": [10.79, 10.49, 7.85], "O22": [7.17, 2.81, 0.77], "O24": [4.17, 7.6, 2.69], "O25": [1.66, 11.26, 11.12], "O26": [9.98, 2.19, 0.62], "O27": [8.58, 3.54, 6.49], "O28": [8.02, 0.3, 6.01], "O29": [8.39, 6.46, 6.41], "O30": [1.21, 4.55, 9.09], "O31": [0.53, 1.8, 9.0], "O32": [1.18, 7.72, 3.11], "O33": [3.22, 8.65, 5.94], "O34": [4.89, 5.78, 4.78], "O35": [2.01, 8.43, -0.13], "O36": [7.1, 10.75, 1.77], "O37": [1.49, 1.21, 3.48], "O39": [7.98, 8.18, -0.08], "O41": [10.5, 3.4, 3.46], "O42": [9.76, 12.46, 3.97], "O43": [10.59, 7.24, 9.02], "O44": [4.41, 9.22, 8.7], "O45": [5.66, 11.97, 8.02], "O46": [9.38, 1.18, 8.57], "O47": [8.95, 9.34, 5.53], "O48": [10.26, 10.85, -0.23], "O49": [10.84, 7.7, 0.53], "O50": [7.01, 7.71, 3.19], "O51": [7.77, 4.29, 3.74], "O52": [0.15, 1.42, 6.21], "O53": [5.04, 9.03, 11.54], "O54": [4.38, 3.42, 10.87], "O55": [9.66, 4.11, 9.56], "O56": [0.93, 11.06, 2.31], "O57": [1.89, 7.61, 8.49], "O58": [11.26, 4.6, 6.23], "O59": [4.48, 12.21, 11.17], "O60": [2.63, 5.8, 6.43], "O62": [6.03, 8.11, 7.19], "O63": [7.96, 9.76, 8.95], "Y64": [10.98, 1.35, 2.45], "Y65": [9.58, 8.66, 7.63], "Y66": [5.36, 9.4, 2.44], "Y67": [8.07, 10.95, 3.89], "Y68": [7.14, 8.03, 5.4], "Y69": [7.81, 11.8, 8.22], "Y70": [7.59, 2.24, 4.89], "Y71": [4.9, 10.24, 6.74], "Y72": [10.46, 3.03, 7.72], "Y73": [10.88, 8.64, 4.37], "Y74": [8.94, 3.88, 1.84], "Y75": [9.46, 5.1, 5.03], "Y77": [3.62, 7.06, 0.57], "Y78": [10.23, 0.03, 5.92], "Y79": [6.11, 5.71, 3.03], "Y80": [7.29, 4.9, 7.83], "Y81": [0.26, 3.34, 10.71], "Y82": [11.74, 9.82, 1.02], "Y85": [2.48, 0.47, 1.15], "Y86": [11.62, 11.89, 9.57], "Y87": [4.04, 7.24, 7.63], "Y88": [8.32, 10.46, 11.24], "Y89": [3.34, 4.61, 9.44], "Y90": [0.69, 5.92, 7.47], "Y91": [8.78, 7.67, 1.91], "Y93": [2.2, 1.24, 7.24], "Y94": [0.47, 5.92, 1.89], "Y95": [6.32, 8.18, 9.74], "Y96": [3.45, 10.26, 10.3], "Y97": [5.94, 0.97, 1.29], "Y98": [5.07, 1.7, 9.46], "Y99": [0.97, 3.12, 4.54], "Y100": [2.92, 6.85, 4.34], "Y101": [4.33, 1.26, 4.28], "Y102": [9.42, 6.27, 10.59], "Y103": [8.52, 2.26, 10.36], "Y104": [2.18, 10.96, 4.1], "Pd105": [0.67, 7.68, 10.11]}}, {"charge": "−2", "unpaired_electrons": 1, "carriers": "on or beside the defect", "lowest_of_the_charges_tried_at_fermi_levels": "above 3.54 eV and below 3.80 eV", "formation_energy_in_r2scan_ev": 12.2, "correction_included_in_hse06_ev": 0.54, "bonds_of_the_added_Pd": "O at 2.18, O at 2.22, O at 2.27, O at 2.30 Å", "atoms_with_most_spin": [{"atom": "Pd105", "spin": 0.74}], "unpaired_electrons_tried_in_either_method": [1, 3], "starts": {"HSE06": 1, "r²SCAN": 22}, "largest_force_ev_per_angstrom": 0.019, "relaxed_positions_of_atoms_that_moved_over_0.15_angstrom": {"O1": [6.49, 0.9, 3.44], "O3": [4.86, 5.17, 1.44], "O4": [3.57, 2.73, 8.2], "O5": [1.47, 2.37, 0.84], "O6": [10.07, 6.61, 3.48], "O7": [7.12, 0.51, 10.38], "O8": [3.52, 11.7, 5.77], "O9": [6.15, 9.95, 4.77], "O11": [0.5, 10.18, 5.21], "O12": [2.22, 5.51, 11.79], "O14": [1.96, 4.78, 3.28], "O15": [3.95, 11.04, 2.77], "O16": [2.83, 2.56, 5.49], "O17": [5.6, 2.66, 5.39], "O18": [9.63, 9.54, 2.74], "O19": [7.44, 6.14, 9.59], "O20": [10.81, 10.49, 7.86], "O22": [7.17, 2.8, 0.77], "O24": [4.16, 7.61, 2.69], "O25": [1.67, 11.31, 11.12], "O26": [9.98, 2.17, 0.63], "O27": [8.58, 3.5, 6.5], "O28": [8.02, 0.28, 6.02], "O29": [8.32, 6.4, 6.36], "O30": [1.21, 4.55, 9.09], "O31": [0.54, 1.79, 8.99], "O32": [1.17, 7.71, 3.13], "O33": [3.23, 8.67, 5.89], "O34": [4.92, 5.8, 4.8], "O35": [2.12, 8.55, -0.02], "O36": [7.1, 10.75, 1.76], "O37": [1.5, 1.18, 3.47], "O39": [8.0, 8.17, -0.09], "O40": [5.08, 5.19, 7.8], "O41": [10.52, 3.38, 3.45], "O42": [9.75, 12.47, 3.98], "O43": [10.45, 7.14, 8.91], "O44": [4.4, 9.21, 8.69], "O45": [5.65, 11.98, 8.03], "O46": [9.38, 1.17, 8.57], "O47": [8.94, 9.32, 5.56], "O48": [10.27, 10.82, -0.22], "O49": [10.75, 7.68, 0.69], "O50": [6.99, 7.7, 3.2], "O51": [7.78, 4.24, 3.73], "O52": [0.16, 1.41, 6.21], "O53": [5.11, 9.03, 11.53], "O54": [4.37, 3.45, 10.86], "O55": [9.66, 4.06, 9.57], "O56": [0.93, 11.03, 2.31], "O57": [2.01, 7.53, 8.36], "O58": [11.26, 4.58, 6.22], "O59": [4.5, 12.23, 11.19], "O60": [2.62, 5.75, 6.35], "O62": [6.06, 8.14, 7.2], "O63": [7.96, 9.78, 8.97], "Y64": [10.98, 1.32, 2.46], "Y65": [9.59, 8.68, 7.66], "Y66": [5.38, 9.39, 2.45], "Y67": [8.08, 10.94, 3.9], "Y68": [7.14, 8.02, 5.4], "Y69": [7.8, 11.81, 8.23], "Y70": [7.59, 2.22, 4.89], "Y71": [4.91, 10.25, 6.75], "Y72": [10.47, 3.02, 7.72], "Y73": [10.87, 8.64, 4.38], "Y74": [8.95, 3.86, 1.83], "Y75": [9.45, 5.07, 5.03], "Y77": [3.63, 7.09, 0.58], "Y78": [10.24, 0.02, 5.94], "Y79": [6.13, 5.69, 3.04], "Y80": [7.29, 4.9, 7.83], "Y81": [0.25, 3.33, 10.7], "Y82": [11.78, 9.78, 1.0], "Y85": [2.48, 0.47, 1.16], "Y86": [11.63, 11.88, 9.58], "Y87": [4.05, 7.23, 7.53], "Y88": [8.32, 10.44, 11.24], "Y89": [3.33, 4.66, 9.44], "Y90": [0.68, 5.94, 7.48], "Y91": [8.79, 7.68, 1.93], "Y93": [2.2, 1.24, 7.24], "Y94": [0.44, 5.93, 1.87], "Y95": [6.31, 8.16, 9.74], "Y96": [3.46, 10.26, 10.32], "Y97": [5.93, 0.95, 1.28], "Y98": [5.05, 1.72, 9.47], "Y99": [0.98, 3.12, 4.54], "Y100": [2.91, 6.82, 4.31], "Y101": [4.33, 1.25, 4.27], "Y102": [9.43, 6.32, 10.6], "Y103": [8.52, 2.26, 10.37], "Y104": [2.2, 10.92, 4.11], "Pd105": [0.69, 7.68, 10.09]}}, {"charge": "−3", "unpaired_electrons": 0, "carriers": "on or beside the defect", "lowest_of_the_charges_tried_at_fermi_levels": "above 3.80 eV", "formation_energy_in_r2scan_ev": 15.17, "correction_included_in_hse06_ev": 0.99, "bonds_of_the_added_Pd": "O at 2.00, O at 2.04, Y at 2.98 Å", "other_minima": [{"uncorrected_energy_over_this_in_hse06_ev": 0.17, "unpaired_electrons": 0}], "unpaired_electrons_tried_in_either_method": [0, 2], "starts": {"HSE06": 2, "r²SCAN": 19}, "largest_force_ev_per_angstrom": 0.025, "relaxed_positions_of_atoms_that_moved_over_0.15_angstrom": {"O1": [6.49, 0.91, 3.44], "O2": [4.85, 6.4, 10.26], "O3": [4.88, 5.11, 1.52], "O4": [3.6, 2.77, 8.18], "O5": [1.48, 2.26, 0.83], "O6": [9.96, 6.66, 3.53], "O7": [7.13, 0.53, 10.4], "O9": [6.15, 9.96, 4.75], "O11": [0.48, 10.22, 5.23], "O12": [2.29, 5.32, 11.6], "O14": [2.03, 4.8, 3.18], "O15": [3.93, 11.01, 2.78], "O16": [2.84, 2.58, 5.47], "O17": [5.6, 2.72, 5.34], "O18": [9.63, 9.58, 2.72], "O19": [7.49, 6.14, 9.59], "O20": [10.86, 10.5, 7.9], "O22": [7.23, 2.79, 0.79], "O24": [4.19, 7.56, 2.72], "O25": [1.73, 11.07, 11.12], "O26": [10.02, 2.19, 0.66], "O27": [8.61, 3.49, 6.52], "O28": [8.0, 0.28, 6.04], "O29": [8.31, 6.36, 6.34], "O30": [1.21, 4.52, 9.03], "O31": [0.58, 1.75, 9.02], "O32": [1.12, 7.67, 3.33], "O33": [3.25, 8.73, 5.8], "O34": [5.02, 5.95, 4.99], "O35": [1.72, 7.96, 0.74], "O36": [7.07, 10.75, 1.77], "O37": [1.52, 1.2, 3.5], "O39": [7.82, 8.2, -0.06], "O40": [5.08, 5.22, 7.85], "O41": [10.53, 3.39, 3.48], "O42": [9.75, 12.5, 4.02], "O43": [10.35, 7.07, 8.81], "O44": [4.43, 9.18, 8.58], "O45": [5.64, 11.98, 8.04], "O46": [9.41, 1.17, 8.55], "O47": [8.92, 9.33, 5.57], "O48": [10.24, 10.85, -0.26], "O49": [10.51, 7.69, 0.7], "O50": [6.92, 7.71, 3.2], "O51": [7.79, 4.23, 3.73], "O52": [0.18, 1.43, 6.23], "O53": [4.95, 9.06, 11.52], "O54": [4.42, 3.45, 10.85], "O55": [9.72, 4.02, 9.6], "O56": [0.92, 11.04, 2.31], "O57": [2.11, 7.49, 8.17], "O58": [11.28, 4.6, 6.21], "O59": [4.49, 12.25, 11.13], "O60": [2.6, 5.71, 6.25], "O62": [6.16, 8.13, 7.22], "O63": [7.98, 9.81, 8.99], "Y64": [11.01, 1.35, 2.49], "Y65": [9.59, 8.69, 7.67], "Y66": [5.36, 9.39, 2.48], "Y67": [8.09, 10.95, 3.91], "Y68": [7.15, 7.99, 5.39], "Y69": [7.8, 11.83, 8.26], "Y70": [7.61, 2.23, 4.88], "Y71": [4.94, 10.28, 6.69], "Y72": [10.51, 3.04, 7.75], "Y73": [10.82, 8.63, 4.42], "Y74": [9.02, 3.91, 1.83], "Y75": [9.47, 5.07, 5.02], "Y76": [1.43, 9.3, 7.12], "Y77": [3.71, 7.04, 0.64], "Y78": [10.23, 0.06, 5.98], "Y79": [6.11, 5.68, 3.13], "Y80": [7.31, 4.92, 7.84], "Y82": [11.64, 9.75, 1.05], "Y85": [2.49, 0.37, 1.13], "Y86": [11.68, 11.84, 9.58], "Y87": [4.13, 7.22, 7.3], "Y88": [8.3, 10.44, 11.24], "Y89": [3.33, 4.75, 9.52], "Y90": [0.64, 5.96, 7.5], "Y91": [8.72, 7.68, 1.95], "Y93": [2.21, 1.27, 7.23], "Y94": [0.57, 6.18, 1.63], "Y95": [6.3, 8.11, 9.72], "Y96": [3.57, 10.34, 10.15], "Y97": [5.98, 0.97, 1.27], "Y98": [5.07, 1.79, 9.46], "Y99": [1.02, 3.2, 4.51], "Y100": [2.86, 6.8, 4.28], "Y101": [4.32, 1.28, 4.25], "Y102": [9.49, 6.38, 10.6], "Y104": [2.18, 10.92, 4.12], "Pd105": [1.8, 7.94, 10.1]}}]}